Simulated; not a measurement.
{"material": "amorphous SiO₂/largely crystalline HfO₂ with an oxide layer of 75% Ta and 25% B", "family": "dipole layers between amorphous silica and largely crystalline hafnia", "design": {"dopant": "Ta", "codopant": "B", "share": 25}, "added_cations_1e14_per_cm2": {"B": 1.81, "Ta": 5.44}, "method": "Learned potentials made this structure. NEP89 quenched the two films, and PET-MAD relaxed them, and then, with every mass set to 25 u, melted the middle of the stack at 5000 K, held it at 3200 K for 4.5 ps, cooled it to 1400 K in 9 ps and then to 100 K, and relaxed it. r²SCAN at 500 eV (PAW, Γ point, dipole correction) then relaxed it for up to 12 steps, towards 0.12 eV/Å. Atoms tagged 0 stayed where the potentials put them, and those tagged 2 moved as one body. The undoped stacks' and crystalline oxides' values were calculated beforehand in the DFT code, with the same PAW files. A threshold shift is the vacuum step of a blank, which is the same stack with a layer of HfO₂, less this stack's.", "check_against_measurements": "This method missed its check: for six elements, differences between mean shifts were 0.32 V off, where 0.25 was allowed and predicting no change gives 0.44. That supports a large change's direction, and not its size. The other quantities are unchecked.", "limits": "There is no silicon channel, gate metal or fixed charge, and the layer was put at the interface by hand. The potentials have no explicit long-range electrostatics. PET-MAD's energies favour large dipoles more than r²SCAN's do, so it probably exaggerates differences between layers. The slab's free faces can set its gap. The melt's height is fixed by an assumed volume for each oxide, which the added thickness mostly repeats.", "note": "This is one small glass. Its step scatters from glass to glass by 0.6 to 1.2 V, depending on the layer, so only the mean of many is a prediction. A state's shares are as the DFT code divides it among the atoms, and another division would give other shares.", "zero_of_the_shifts": "The blank only adds HfO₂ to HfO₂, which should shift nothing, yet its vacuum step lies 0.26 ± 0.05 V from that of the stack with no layer, for an unknown cause. So the zero of these shifts is unsure by about that much, and those from the blank were mostly more negative than the measured ones. This layer's mean shift is negative from the blank and positive from the stack with no layer, so the calculation doesn't show which way it moves a threshold.", "threshold_shift_of_all_cells_V": {"mean": -0.189, "standard_error": 0.071, "cells": 127, "mean_from_the_stack_with_no_layer": 0.075}, "r2SCAN": {"vacuum_step_hafnia_less_silica_eV": -1.544, "slab_gap_eV": 3.986, "highest_filled_state_shares": {"O": 0.95, "Si": 0.0, "Hf": 0.03, "B": 0.0, "Ta": 0.01}, "lowest_empty_state_shares": {"O": 0.35, "Si": 0.02, "Hf": 0.03, "B": 0.0, "Ta": 0.61}, "threshold_shift_V": -0.455, "largest_force_left_eV_per_angstrom": 0.108, "dopants": {"B": {"effective_coordination_number": 2.98, "oxygen_bond_angstrom": 1.361, "share_of_its_oxygens_on_Si": 0.83, "share_of_its_oxygens_on_Hf": 0.0}, "Ta": {"effective_coordination_number": 5.07, "oxygen_bond_angstrom": 1.941, "share_of_its_oxygens_on_Si": 0.29, "share_of_its_oxygens_on_Hf": 0.42}}, "Si_O_Si_bridges": 42, "oxygens_on_one_Si": 12, "O_O_bonds": 0}, "HSE06_on_that_structure": {"vacuum_step_hafnia_less_silica_eV": -1.673, "slab_gap_eV": 5.1}, "structure_from_the_learned_potentials": {"cell_angstrom": [10.5, 10.5, 29.0], "elements": "O O O O Si O O Si O O O Si O O Si O O Si O O O O O O O O O O Si O Si O Si O O Si O Si O O O O Si O Si O O Si O O Si Si Si O O Si O O O O O Si Si O Si Si O Si Si Si O O O O O O O O O O O Hf Hf O Hf Hf O O O O O O O O O O O O O Hf O Hf O Hf O O O Hf O O O O Hf O O O O O Hf O Hf O Hf Hf Hf Hf Hf Hf Hf Hf O O O Hf Hf O O Hf O O O Hf O Hf O O B O O O O O O O O Ta Ta Ta O B Ta O O O O O O Ta Ta O", "tags": "10111101010011110011001101001001100010001001010101010111000000010100100111211111222121211122212122222212121112221111221211211111212212222222111211111111111111111111111111", "positions_angstrom": [[1.588, 1.978, 9.686], [8.316, 8.392, 5.23], [3.244, 3.434, 11.482], [2.943, 0.946, 11.735], [0.095, 2.222, 13.704], [5.33, 5.055, 11.997], [6.318, 6.711, 5.051], [2.969, 2.139, 10.588], [1.421, 1.264, 5.305], [6.245, 0.47, 10.326], [6.534, 1.057, 5.73], [5.37, 5.598, 5.743], [4.009, 9.678, 9.925], [4.286, 5.232, 9.479], [9.174, 7.861, 12.63], [8.492, 4.528, 12.291], [9.181, 1.003, 5.372], [1.27, 0.757, 8.602], [7.214, 0.198, 12.817], [7.911, 2.208, 11.25], [0.269, 9.429, 5.506], [5.67, 9.144, 5.538], [7.794, 7.456, 11.87], [3.236, 7.496, 8.752], [2.613, 5.385, 7.346], [6.539, 6.332, 9.958], [7.86, 4.992, 7.908], [8.038, 2.604, 7.088], [5.148, 5.943, 10.672], [3.978, 0.631, 5.506], [2.709, 4.539, 5.962], [9.115, 6.305, 9.722], [3.447, 8.211, 10.197], [3.137, 3.019, 6.259], [5.168, 0.045, 7.804], [8.206, 8.943, 8.13], [0.865, 10.02, 9.589], [0.126, 0.5, 5.889], [1.202, 4.577, 5.37], [2.591, 0.856, 7.675], [10.333, 2.761, 12.196], [9.595, 8.329, 7.552], [6.825, 8.054, 5.813], [4.441, 7.33, 11.107], [2.78, 1.459, 6.174], [4.199, 1.8, 9.589], [8.992, 4.563, 5.568], [7.861, 7.173, 10.276], [10.44, 6.802, 5.578], [5.507, 2.151, 12.374], [10.389, 5.257, 6.05], [0.887, 9.348, 11.074], [3.793, 6.082, 8.187], [10.022, 8.629, 11.519], [9.449, 3.762, 9.844], [6.684, 1.242, 11.699], [3.939, 5.173, 5.074], [8.042, 10.459, 7.565], [7.034, 8.044, 7.442], [0.086, 0.824, 7.501], [4.993, 6.322, 7.144], [9.786, 8.22, 5.936], [7.77, 4.099, 6.558], [7.988, 8.689, 9.682], [9.235, 4.966, 8.777], [4.937, 0.373, 9.374], [6.305, 4.276, 5.9], [5.329, 0.082, 6.18], [9.052, 3.322, 11.363], [7.97, 1.132, 6.453], [10.423, 5.112, 7.685], [2.074, 8.277, 11.04], [4.269, 5.194, 18.396], [9.728, 3.459, 20.326], [5.706, 7.076, 23.894], [9.782, 7.133, 20.328], [4.43, 3.496, 20.279], [6.904, 3.746, 19.78], [3.476, 10.118, 15.855], [5.248, 7.695, 17.902], [8.468, 1.824, 22.132], [1.748, 8.821, 23.521], [4.335, 0.073, 22.421], [4.969, 0.106, 20.33], [9.582, 3.574, 22.421], [5.625, 5.317, 19.886], [5.746, 5.319, 21.938], [2.338, 2.054, 16.872], [9.943, 8.602, 18.228], [6.95, 6.796, 19.797], [8.148, 7.07, 23.947], [2.896, 0.072, 23.945], [3.219, 5.323, 22.133], [4.073, 2.502, 15.007], [0.455, 7.074, 23.893], [1.544, 3.794, 19.411], [5.706, 3.572, 23.896], [0.498, 8.82, 21.936], [2.896, 3.572, 23.949], [1.748, 5.322, 23.521], [8.147, 0.072, 23.945], [7.0, 8.821, 23.522], [1.654, 1.616, 13.679], [1.748, 1.82, 23.521], [1.517, 6.719, 19.239], [0.496, 5.323, 21.934], [9.967, 0.069, 20.31], [0.787, 8.77, 19.696], [4.424, 7.104, 20.281], [3.219, 1.823, 22.132], [8.47, 8.821, 22.132], [8.468, 5.323, 22.131], [8.476, 7.268, 18.64], [9.885, 2.017, 18.202], [6.512, 9.267, 15.311], [0.993, 10.343, 12.355], [8.147, 3.574, 23.948], [5.746, 1.814, 21.939], [3.301, 6.995, 18.322], [0.496, 1.813, 21.937], [3.194, 3.407, 18.324], [7.485, 1.411, 18.88], [6.999, 1.82, 23.523], [5.662, 8.819, 19.585], [2.862, 0.216, 17.749], [0.248, 5.275, 19.857], [0.719, 1.814, 19.746], [8.409, 3.361, 18.512], [4.333, 3.573, 22.425], [5.705, 1.89, 19.701], [2.896, 7.072, 23.946], [5.747, 8.82, 21.938], [2.715, 8.949, 19.028], [9.585, 0.073, 22.42], [6.999, 5.322, 23.523], [3.219, 8.822, 22.131], [0.456, 3.574, 23.89], [4.334, 7.074, 22.422], [5.706, 0.073, 23.894], [0.455, 0.072, 23.893], [0.91, 0.064, 18.433], [9.032, 0.053, 18.291], [4.885, 10.025, 17.885], [9.584, 7.073, 22.419], [6.763, 1.422, 15.218], [2.972, 4.419, 13.899], [8.766, 5.546, 13.134], [8.646, 8.6, 14.013], [3.141, 7.676, 16.512], [2.47, 4.566, 16.71], [5.392, 7.092, 15.205], [7.882, 5.873, 14.125], [0.395, 3.326, 14.856], [9.445, 1.177, 14.099], [4.988, 2.47, 17.746], [5.871, 2.874, 15.882], [4.707, 8.779, 16.279], [7.191, 7.354, 15.08], [7.549, 9.177, 18.978], [1.931, 0.782, 12.603], [2.293, 3.348, 15.341], [5.866, 4.086, 14.465], [8.741, 10.408, 16.356], [9.844, 6.412, 12.971], [7.86, 7.059, 16.731], [9.27, 5.29, 18.466], [7.273, 3.672, 16.892], [4.518, 3.686, 13.019], [7.975, 0.06, 14.622], [2.774, 1.564, 19.328]]}, "structure_after_r2SCAN": {"cell_angstrom": [10.5, 10.5, 29.0], "elements": "O O O O Si O O Si O O O Si O O Si O O Si O O O O O O O O O O Si O Si O Si O O Si O Si O O O O Si O Si O O Si O O Si Si Si O O Si O O O O O Si Si O Si Si O Si Si Si O O O O O O O O O O O Hf Hf O Hf Hf O O O O O O O O O O O O O Hf O Hf O Hf O O O Hf O O O O Hf O O O O O Hf O Hf O Hf Hf Hf Hf Hf Hf Hf Hf O O O Hf Hf O O Hf O O O Hf O Hf O O B O O O O O O O O Ta Ta Ta O B Ta O O O O O O Ta Ta O", "tags": "10111101010011110011001101001001100010001001010101010111000000010100100111211111222121211122212122222212121112221111221211211111212212222222111211111111111111111111111111", "positions_angstrom": [[1.584, 1.973, 9.686], [8.316, 8.392, 5.23], [3.253, 3.429, 11.45], [2.964, 0.946, 11.727], [0.099, 2.168, 13.616], [5.377, 5.033, 11.954], [6.318, 6.711, 5.051], [2.97, 2.13, 10.571], [1.421, 1.264, 5.305], [6.26, 0.45, 10.259], [6.534, 1.057, 5.73], [5.37, 5.598, 5.743], [3.993, 9.686, 9.93], [4.277, 5.228, 9.475], [9.244, 7.787, 12.56], [8.616, 4.427, 12.236], [9.181, 1.003, 5.372], [1.27, 0.757, 8.602], [7.244, 0.105, 12.692], [7.98, 2.13, 11.17], [0.269, 9.429, 5.506], [5.67, 9.144, 5.538], [7.831, 7.386, 11.856], [3.258, 7.506, 8.732], [2.613, 5.385, 7.346], [6.546, 6.32, 9.915], [7.86, 4.992, 7.908], [8.038, 2.604, 7.088], [5.166, 5.932, 10.648], [3.978, 0.631, 5.506], [2.709, 4.539, 5.962], [9.128, 6.288, 9.731], [3.472, 8.201, 10.181], [3.137, 3.019, 6.259], [5.168, 0.045, 7.804], [8.206, 8.943, 8.13], [0.892, 10.008, 9.577], [0.126, 0.5, 5.889], [1.202, 4.577, 5.37], [2.591, 0.856, 7.675], [10.42, 2.638, 12.073], [9.595, 8.329, 7.552], [6.825, 8.054, 5.813], [4.483, 7.333, 11.084], [2.78, 1.459, 6.174], [4.197, 1.796, 9.572], [8.992, 4.563, 5.568], [7.862, 7.154, 10.251], [10.44, 6.802, 5.578], [5.573, 2.134, 12.29], [10.389, 5.257, 6.05], [0.918, 9.302, 11.039], [3.793, 6.082, 8.187], [10.037, 8.601, 11.449], [9.484, 3.72, 9.776], [6.73, 1.204, 11.621], [3.939, 5.173, 5.074], [8.042, 10.459, 7.565], [7.034, 8.044, 7.442], [0.086, 0.824, 7.501], [4.993, 6.322, 7.144], [9.786, 8.22, 5.936], [7.77, 4.099, 6.558], [7.986, 8.675, 9.68], [9.235, 4.966, 8.777], [4.926, 0.368, 9.36], [6.305, 4.276, 5.9], [5.329, 0.082, 6.18], [9.129, 3.232, 11.279], [7.97, 1.132, 6.453], [10.423, 5.112, 7.685], [2.091, 8.22, 11.01], [4.345, 5.038, 18.129], [9.749, 3.319, 20.098], [5.733, 6.924, 23.659], [9.809, 6.988, 20.105], [4.44, 3.362, 20.049], [6.92, 3.607, 19.572], [3.459, 9.994, 15.619], [5.212, 7.567, 17.638], [8.496, 1.672, 21.897], [1.776, 8.669, 23.285], [4.362, -0.079, 22.186], [4.979, -0.044, 20.09], [9.609, 3.422, 22.186], [5.645, 5.182, 19.657], [5.774, 5.167, 21.703], [2.388, 1.978, 16.664], [9.948, 8.471, 18.024], [6.937, 6.681, 19.563], [8.175, 6.918, 23.711], [2.923, -0.08, 23.71], [3.246, 5.171, 21.898], [4.091, 2.48, 14.799], [0.482, 6.922, 23.657], [1.571, 3.647, 19.226], [5.733, 3.42, 23.661], [0.525, 8.668, 21.7], [2.923, 3.42, 23.713], [1.775, 5.17, 23.285], [8.174, -0.08, 23.709], [7.028, 8.669, 23.286], [1.655, 1.555, 13.667], [1.776, 1.668, 23.285], [1.52, 6.572, 18.97], [0.524, 5.171, 21.699], [9.992, -0.084, 20.084], [0.823, 8.619, 19.451], [4.413, 6.935, 20.027], [3.246, 1.672, 21.897], [8.498, 8.67, 21.896], [8.495, 5.171, 21.895], [8.488, 7.133, 18.435], [9.904, 1.868, 17.996], [6.527, 9.171, 15.124], [1.052, 10.266, 12.341], [8.174, 3.422, 23.713], [5.774, 1.662, 21.703], [3.291, 6.796, 18.001], [0.523, 1.661, 21.701], [3.215, 3.286, 18.142], [7.503, 1.28, 18.684], [7.026, 1.668, 23.287], [5.64, 8.66, 19.338], [2.888, 0.081, 17.52], [0.274, 5.14, 19.624], [0.75, 1.666, 19.522], [8.44, 3.227, 18.33], [4.36, 3.421, 22.189], [5.731, 1.743, 19.496], [2.923, 6.92, 23.711], [5.774, 8.668, 21.703], [2.74, 8.769, 18.731], [9.612, -0.079, 22.184], [7.026, 5.17, 23.287], [3.246, 8.67, 21.896], [0.483, 3.422, 23.655], [4.361, 6.922, 22.186], [5.733, -0.079, 23.659], [0.482, -0.08, 23.657], [0.951, -0.076, 18.224], [9.024, -0.09, 18.123], [4.886, 9.896, 17.635], [9.612, 6.921, 22.184], [6.789, 1.336, 15.09], [2.994, 4.437, 13.818], [8.9, 5.456, 13.055], [8.724, 8.526, 13.936], [3.156, 7.508, 16.209], [2.432, 4.518, 16.593], [5.414, 7.015, 14.91], [8.035, 5.764, 14.061], [0.377, 3.336, 14.705], [9.442, 1.138, 14.003], [5.013, 2.335, 17.553], [5.9, 2.794, 15.746], [4.699, 8.647, 16.018], [7.224, 7.254, 14.887], [7.536, 9.039, 18.761], [1.961, 0.731, 12.588], [2.281, 3.325, 15.187], [5.917, 4.064, 14.381], [8.786, 10.267, 16.192], [9.948, 6.348, 12.85], [7.799, 6.959, 16.568], [9.285, 5.158, 18.256], [7.306, 3.58, 16.723], [4.551, 3.649, 12.961], [7.988, -0.03, 14.494], [2.798, 1.425, 19.105]]}, "run_times": ["melt and quench of 2 cells with the learned potential PET-MAD, 64 runs (170 atoms): 2,229 to 7,857 s each on 4 vCPUs (AMD EPYC, Intel Xeon).", "r²SCAN relaxation, 128 runs (170 atoms): 117 to 1,176 s each on 16 vCPUs (AMD EPYC, Intel Xeon).", "HSE06 single point, 4 runs (170 atoms): 427 to 1,407 s each on 16 vCPUs (AMD EPYC, Intel Xeon)."]}